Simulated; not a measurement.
{"formula": "ThOs2", "space_group": "Fd-3m", "property": "orbital make-up of the electronic states", "method": {"name": "r²SCAN, with Löwdin's projections of the states", "program": "our DFT code", "known_error": "In our tests on 61 crystals, our DFT code and VASP agreed within 0.05 eV on a centre and 1 point on a share nine times in ten, but another choice of orbitals often changes a share by 10 to 60% of itself, and typically moves a centre by 0.1 eV, or by 0.3 for an early metal's d and 0.7 for a metal's p."}, "notes": ["Our DFT code projects the states on free atoms' orbitals, made orthogonal by Löwdin's method, and our own script averages over energy, so counts and shares are approximate.", "A shell's centre is the mean energy of the middle 80% of its filled states, over all its element's atoms, and its marks are the means around their 10% and 90% points. Its count includes its share of the bonds, so a formally empty shell has one too.", "Energies are from the Fermi level, and states are counted down to −12 eV, or −17 for Th 6d. A shell may have gaps between its marks, so its centre is a mean and needn't be a level. Weight in a distant band can pull a mark far out, and the centre too.", "Densities of states are of both spins, and are converged to about 5%, except beside narrow peaks and in dips. Those at the Fermi level are averaged over about 0.1 eV, so beside a steep edge they take in its tail.", "The rest of the states lies in shells that aren't named, such as most elements' outer s, or in no orbital, as between the atoms. Most metals' empty p shells aren't projected on, so their neighbours' counts and shares take in part of that weight.", "The d shell of Th is wide enough to take in part of the neighbours' states, so its weight in the filled states and at the Fermi level can be too high.", "The f shell of Th is empty in the free atom, so its count is mixed in from other states, and its weight in the filled states and at the Fermi level depends much on the projection.", "These states are calculated without spin–orbit coupling, which would split Os 5d, Th 5f and Th 6d.", "The remaining notes are on the crystal's structure and ground state.", "A real form can lie above another if it is made at high pressure or temperature. DFT can also misrank two forms, as r²SCAN puts rutile above anatase, and hcp Co above bcc."], "caution": "The crystal's structure or ground state is in some doubt; see the notes after the results.", "structure": {"origin_choice": 2, "cell": {"a": 7.693}, "sites": [["Th", "8a", 0.125, 0.125, 0.125], ["Os", "16d", 0.5, 0.5, 0.5]], "relaxed_in": "r²SCAN", "starting_structure": "a measured one from the Crystallography Open Database"}, "values": {"filled_shells": {"Th 6d": {"electrons_per_atom": 2.8, "centre_eV": -3.15, "lower_mark_eV": -5.7, "upper_mark_eV": -0.8}, "Th 5f": {"electrons_per_atom": 0.7, "centre_eV": -1.92, "lower_mark_eV": -4.4, "upper_mark_eV": -0.4}, "Os 5d": {"electrons_per_atom": 6.8, "centre_eV": -2.86, "lower_mark_eV": -5.1, "upper_mark_eV": -0.7}}, "states_at_the_fermi_level_per_eV_per_atom": 0.77, "mean_states_per_eV_per_atom_in_ranges_from_the_fermi_level": {"−1.5 to 0 eV": 1.01, "−0.3 to 0 eV": 0.57, "0 to 0.3 eV": 1.14, "0 to 1.5 eV": 0.89}, "shares_at_the_fermi_level_percent": {"Os 5d": 62, "Th 6d": 22, "Th 5f": 7, "the rest": 9}, "states_at_the_fermi_level_per_eV_per_atom_of_its_element": {"Th 6d": 0.51, "Th 5f": 0.15, "Os 5d": 0.72}}, "ground_state": {"method": "r²SCAN", "program": "our DFT code", "energy_above_hull_meV_per_atom": 9, "magnetic_order": "none"}, "notes_on_the_results": {"notes": ["Within 1.5 eV of the Fermi level the density of states, per eV and atom and averaged over about 0.1 eV, is highest (1.89) at −0.75 eV. It stays above half of that from −1.08 to −0.48 eV. Within 1.5 eV of the Fermi level it is lowest (0.11) at the upper end of that range.", "The remaining notes are on the crystal's structure and ground state.", "The crystal lies 9 meV per atom above another structure of this formula, one built by analogy with a form of ThRe₂, in space group P6_3/mmc."]}, "run_times": {"this_property": ["Our DFT code, r²SCAN single point with density of states (6 atoms, 8×8×8 k-mesh, 15×15×15 k-mesh for the density of states): 19 s on 4 vCPUs (AMD EPYC)."]}}